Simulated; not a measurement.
{"formula": "Ca3Al2P4", "space_group": "C2/c", "property": "point defect", "of": {"defect": "C on P's site", "site": ["P", "8f", 0.1558, 0.0859, 0.9359]}, "method": {"name": "HSE06 supercell at one k-point, with the atoms held where r²SCAN left them after a search in PBEsol, and corrected for its size", "program": "VASP 6.6.1, with our DFT code for the band gap and the permittivities, and pydefect 0.10.1 for the correction", "known_error": "Only two deep acceptors' levels were checked, which were 0.06 and 0.13 eV deeper than measured."}, "notes": ["Only the nearest neighbours are listed, so longer bonds may be left out.", "The remaining notes are on the crystal's structure and ground state.", "The gap in r²SCAN is typically 20 to 30% too narrow, by our tests."], "structure": {"cell": {"a": 12.631, "b": 9.821, "c": 6.46, "beta": 90.39}, "sites": [["Ca", "4e", 0, 0.0986, 0.25], ["Ca", "8f", 0.1206, 0.3708, 0.972], ["Al", "8f", 0.2037, 0.124, 0.5892], ["P", "8f", 0.1136, 0.3281, 0.4765], ["P", "8f", 0.1558, 0.0859, 0.9359]], "relaxed_in": "r²SCAN", "starting_structure": "a calculated one from the Materials Project"}, "values": {"host_band_gap_eV": 1.93, "stable_charges": [0, -1], "transition_levels": [{"charges": "0/-1", "above_valence_band_eV": 0.28, "below_conduction_band_eV": 1.65}]}, "ground_state": {"method": "r²SCAN", "program": "our DFT code", "energy_above_hull_meV_per_atom": 0, "magnetic_order": "none"}, "notes_on_the_results": {"notes": ["Charges from +1 to −1 were calculated, in a supercell of 54 atoms whose images lie 9.8 Å apart. There, at one mean-value k-point, away from Γ, VASP relaxed ten defect structures with PBEsol, and then, with r²SCAN, the best at each charge that the defect held. A relaxation stops, often at its first step in the second functional, once it is predicted to gain under 4 meV more in the first or 8 meV in the second, and that gain is counted. One that runs out of steps may have up to 50 meV left. The size correction (after Kumagai and Oba) uses a static permittivity of 14 to 22 by axis. Of two sites it is on the one that is lowest at a charge of −1, by 0.66 eV in PBEsol. Its other charges were started only there, and on another site its levels may differ.", "VASP then ran HSE06 on three of the defect's structures and on the perfect cell, with the atoms held. Those are the states that were stable in r²SCAN or might become so, and the hybrid hasn't tested any other charge. The valence-band top is the perfect cell's highest level, moved by r²SCAN's step from its k-point to the true top, and the gap of 1.9 eV is HSE06's by our DFT code.", "As the Fermi level rises through the gap, the defect's charge goes from 0 to −1. (0/−1) lies 0.28 eV above the valence-band top and 1.65 eV below the conduction-band bottom. No positive state was found to be stable in the gap.", "Counting from the valence-band top, the study from r²SCAN's energies, in the same gap, has (0/−1) at 0.33 eV.", "At a charge of −1, it has 2 Al at 1.98 Å and 4 Ca at 2.62 to 2.78 Å, where P had 2 Al at 2.36 Å and 4 Ca at 2.84 to 2.93 Å. At a charge of 0, with one unpaired electron and 67% of the atoms' spin on one C, it has 2 Al at 2.02 Å and 4 Ca at 2.78 to 2.88 Å, where P had 2 Al at 2.36 Å and 4 Ca at 2.84 to 2.93 Å."]}, "run_times": {"this_property": ["Our DFT code, r²SCAN single point (18 atoms, 24 k-points): 9 s on 4 vCPUs (Intel Xeon Platinum 8375C).", "Our DFT code, HSE06 single point with band energies (18 atoms, 36 k-points, bands at 1 k-point): 3.3 min on 16 vCPUs (AMD EPYC).", "Our DFT code, r²SCAN single point with band energies (18 atoms, 50 k-points, bands at 4 k-points): 17 s on 4 vCPUs (Intel Xeon 6975P-C).", "Our DFT code, r²SCAN DFPT Γ-point phonons, permittivity and Born charges with their ground state (18 atoms, 48 k-points, further k-points of its own for the field's response): 5.5 min on 4 vCPUs (Intel Xeon 6975P-C).", "pydefect, finite-size charge corrections, 18 runs: 3 to 4 s each on 4 vCPUs (AMD EPYC), summing to 55 s.", "Its runs, timed or not, include those on the perfect crystal, and the semilocal search for the defect's structures."]}}